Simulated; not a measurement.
{"formula": "C6H20N6O8Pt", "space_group": "P-1", "property": "band gap", "method": {"name": "HSE06, without phonons or spin–orbit coupling, but for the values that name the coupling", "program": "dft", "known_error": "In our tests on crystals of molecules or rare-gas atoms, HSE06's gap was 2 to 4.6 eV narrower than our G₀W₀'s and 3.8 narrower than one measured band gap, though 0.3 above one edge of absorption."}, "notes": ["The nitrate ion also absorbs light near 4.1 eV, by an excitation within the ion, which a band gap leaves out (in water at 303 nm: Holliman et al., 2017, Sci. Rep. 7, 11105).", "If this gap lies between the filled and the empty d levels of Pt, excitations within that shell can absorb light far below it.", "The change that spin–orbit coupling makes to the gap is from HSE06 made self-consistent with it.", "Coordinates of k are in the reciprocal axes of the conventional cell."], "values": {"band_gap_eV": 4.77, "gap_type": "direct", "valence_top_at": "Γ", "conduction_bottom_at": "Γ", "least_direct_gap_eV": 4.77, "band_gap_with_spin_orbit_eV": 4.7, "least_direct_gap_with_spin_orbit_eV": 4.7}, "structure": {"cell": {"a": 6.367, "b": 7.45, "c": 8.272, "alpha": 90.6, "beta": 106.67, "gamma": 101.63}, "sites": [["Pt", "1a", 0, 0, 0], ["C", "2i", 0.0133, 0.8112, 0.6842], ["C", "2i", 0.0883, 0.2608, 0.4951], ["C", "2i", 0.228, 0.7664, 0.7829], ["O", "2i", 0.1768, 0.5975, 0.2372], ["O", "2i", 0.2864, 0.0608, 0.348], ["O", "2i", 0.4516, 0.8148, 0.2154], ["O", "2i", 0.4761, 0.5296, 0.2003], ["N", "2i", 0.0849, 0.0911, 0.2439], ["N", "2i", 0.1915, 0.236, 0.9507], ["N", "2i", 0.3668, 0.6456, 0.2179], ["H", "2i", 0.0361, 0.6958, 0.4555], ["H", "2i", 0.0842, 0.3075, 0.8756], ["H", "2i", 0.1634, 0.1597, 0.5726], ["H", "2i", 0.2042, 0.6177, 0.7907], ["H", "2i", 0.2246, 0.3797, 0.5029], ["H", "2i", 0.284, 0.3205, 0.0564], ["H", "2i", 0.2904, 0.834, 0.9103], ["H", "2i", 0.3007, 0.2125, 0.887], ["H", "2i", 0.3249, 0.9617, 0.2876], ["H", "2i", 0.3531, 0.805, 0.7154]], "relaxed_in": "r²SCAN+rVV10", "starting_structure": "a measured one from the Crystallography Open Database"}, "ground_state": {"method": "r²SCAN+rVV10", "program": "dft", "energy_above_hull_meV_per_atom": 391, "band_gap_eV": 3.57, "band_gap_with_spin_orbit_eV": 3.47, "magnetic_order": "none"}, "notes_on_the_results": {"notes": ["The valence bands are as high at the zone-boundary point k = (0, 0.5, 0), to within 0.01 eV."]}, "run_times": {"this_property": ["HSE06 single point with band energies (41 atoms, 18 k-points, bands at 6 k-points): 71 s on 16 vCPUs (Intel Xeon).", "HSE06 single point (41 atoms, 12 k-points): 21 s on 16 vCPUs (Intel Xeon).", "HSE06+SOC single point (41 atoms, 12 k-points): 54 s on 16 vCPUs (AMD EPYC).", "Together these used 39 vCPU-minutes."]}}